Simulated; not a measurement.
{"formula": "Ca2CoGa3", "space_group": "P6_3/mmc", "property": "magnetic ground state among collinear orders", "method": {"name": "r²SCAN", "program": "dft", "known_error": "On metals of V to Ni other than oxides and halides in our tests, it told rightly whether a magnet has a net moment or is an antiferromagnet in 82 of 96, made strong magnets' net moments 14% too large on average, and gave moments to 13 of 22 that have no magnetic order. Its competing phases and elements may have used any of our builds. Put on one zero, their energies agreed within 0.13 meV per atom in nine of ten, but about one magnetic run in fifty ended in another state."}, "notes": ["The moments are spins alone, and a site's is that within a sphere whose radius is about 0.4 of its atom's shortest bond.", "r²SCAN puts the magnetic metals Cr, Fe and Co too low in energy beside many of their compounds, so one that has been made can seem unstable, most of all where that element is among its competing phases.", "Plain r²SCAN's moments in the antiferromagnetic metals that we tested were about right where the measured ones are large, but 1 to 2 μB too high where those are about 2 μB or less. Plain r²SCAN also gives moments, small or large, to many metals that have no magnetic order."], "caution": "Some of these results are doubtful; see the notes after them.", "values": {"magnetic_order": "antiferromagnetic", "kind_of_order_is_decided_in_this_method": true, "net_moment_μB_per_formula_unit": 0.0, "site_moments_μB": {"Co": [1.33, -1.33]}, "list_of_orders": [{"order": "the ground state's order (spins opposed in none of the Co–Co pairs at 4.21 Å and 2/3 at 5.55 Å)", "energy_meV_per_magnetic_atom": -23}, {"order": "parallel spins", "energy_meV_per_magnetic_atom": 0}, {"order": "spins opposed in half of the Co–Co pairs at 4.21 Å and 2/3 at 5.55 Å", "energy_meV_per_magnetic_atom": 4.4}, {"order": "spins opposed in half of the Co–Co pairs at 4.21 Å and none at 5.55 Å", "energy_meV_per_magnetic_atom": 5.8}, {"order": "spins opposed in all of the Co–Co pairs at 4.21 Å and 2/3 at 5.55 Å", "energy_meV_per_magnetic_atom": 23}]}, "structure": {"cell": {"a": 5.538, "c": 8.459}, "sites": [["Ca", "4f", "1/3", "2/3", 0.054], ["Co", "2a", 0, 0, 0], ["Ga", "6h", 0.8419, 0.6838, 0.25]], "relaxed_in": "r²SCAN", "starting_structure": "a calculated one from the Alexandria database"}, "ground_state": {"method": "r²SCAN", "program": "dft", "energy_above_hull_meV_per_atom": 86}, "notes_on_the_results": {"notes": ["By their coarse meshes of k-points, the list's energies can be several meV off.", "Spins are parallel out to 4.23 Å, and opposed in 2/3 of the Co–Co pairs at 5.54 Å and in 2/3 at 6.97 Å. The spins form alternating (100) layers, 4.8 Å apart.", "This is the lowest state found from seven collinear starts. The list's distances and energies, per Co, are from rougher runs with fewer k-points, on the structure relaxed from parallel spins. With the two compared states relaxed and with the full k-points, this state lies 25 meV per Co below parallel spins. The list leaves out further states, from +27 up.", "By our own fit to the orders' energies, the couplings compete. So a non-collinear order, which this search leaves out, is likely to be lower."]}}